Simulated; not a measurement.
{"formula": "Cs6H4S", "space_group": "Cmcm", "property": "Bader charges", "method": {"name": "r²SCAN+rVV10, with Bader's analysis of the density", "program": "our DFT code", "known_error": "In our tests on over 100 crystals, our DFT code's and VASP's mean charges of an element differed by 0.01 e in the median, and by about 0.3 e at most, in perchlorates, where our DFT code's match a calculation with all the electrons."}, "notes": ["A Bader charge is not an oxidation state: in a salt it's usually smaller, and in an alloy it also counts how the atoms share the space.", "Our own script averages the atoms' charges, and gives any maximum of the density on a bond between two like atoms of a non-metal or metalloid to those atoms.", "The remaining notes are on the crystal's structure and ground state.", "The gap in r²SCAN+rVV10 is typically 20 to 30% too narrow, by our tests."], "values": {"mean_charges_e": {"Cs": 0.75, "H": -0.76, "S": -1.47}, "mean_basin_volumes_Å3": {"Cs": 41.7, "H": 19.4, "S": 41.8}}, "structure": {"cell": {"a": 4.624, "b": 14.401, "c": 22.215}, "sites": [["Cs", "4a", 0, 0, 0], ["Cs", "4c", 0, 0.1723, 0.25], ["Cs", "8f", 0, 0.2674, 0.5897], ["Cs", "8f", 0, 0.4512, 0.1606], ["H", "8f", 0, 0.0945, 0.1239], ["H", "8f", 0, 0.361, 0.0386], ["S", "4c", 0, 0.8384, 0.25]], "relaxed_in": "r²SCAN+rVV10", "starting_structure": "a calculated one from the Alexandria database"}, "ground_state": {"method": "r²SCAN+rVV10", "program": "our DFT code", "energy_above_hull_meV_per_atom": 24, "magnetic_order": "none"}, "run_times": {"this_property": ["Our DFT code, r²SCAN+rVV10 single point with Bader charges (22 atoms, 54 k-points): 20 s on 16 vCPUs (AMD EPYC)."]}}